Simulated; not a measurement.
{"material": "Bi(0001) on LiTaO₃(11−20) (lithium niobate structure)", "family": "metal films on oxides and halides", "design": {"metal": "Bi(0001)", "substrate": "LiTaO3(11-20)"}, "interface": "Bi(0001) on LiTaO₃(11−20) (lithium niobate structure)", "metal_structure": "α-arsenic", "model": "A clean film on a clean face, at 0 K. It is strained to a common cell with at least six of its atoms to a layer, and never to a smaller one or a multiple of that, even where the two lattices match, so it usually meets the face at many different sites. The work of adhesion is the work to part them, or twice the metal's surface energy if that is less. The contact angle follows from it by the Young–Dupré equation.", "method": "r²SCAN+rVV10 with PAW, in the DFT code. The learned potential PET-MAD searched for the face's reconstruction and the film's placing, and DFT relaxed the lowest that it found, with the ceramic's lower half held and the film's outer layers rigid. There is no dipole correction. The search had left different reconstructions on the slab's top and its underside, and the film was laid on each. The first is the top's, and the second is the underside's, copied to the top. The work is counted from the more stable interface, which is the second, to the lower of the two bare slabs and of the two free films. The structures, the distances and the work before the sides relax are that interface's. The ceramic's surface energy is that of a slab with the lower of those two reconstructions on both sides, by r²SCAN+rVV10, with its own PAW datasets and a smooth cutoff centred on 540 eV. Each material's crystal, the ceramic's surface energy and the metal's were calculated once beforehand, and aren't among this design's timed runs. The crystals are from the DFT code, and a surface energy whose method isn't given above is from the DFT code.", "check_against_measurements": {"summary": "The work of adhesion was compared with published wetting, mostly read at second hand (Harding 1970, Ogino 1973, Li 1992, Gladkikh 2015, and others). Nearly all is of liquid drops, whose works were divided by 0.78, the median ratio of the liquids' measured tensions to the calculated surface energies. On 46 pairs, changes were 0.73 J/m² off, against 0.84 for predicting none, but changes of substrate alone were no better than predicting none, and Fe, Co and Ni on silica came out about 1 J/m² too low. So the least change is supported only for a change of metal. A single contact angle, fitted to all pairs, does better, at 0.60. Pairs that reacted in the laboratory were left out, though some are allowed here, such as Ti on MgO. The angle was not scored, and the height and the barrier are unchecked. Three pairs that were found later, on Y₂O₃ and BaTiO₃, were missed by 0.4 to 0.6 J/m², and leave those figures nearly as they are. Only 16 of the listed crystals were compared, so the rest are unchecked, as are films of Sb, Bi and compounds.", "properties": {"work of adhesion": {"bar": "missed, with an error in a change of 0.73 J/m² where at most 0.45 was allowed, and 73% of signs right where 80% were needed", "least_change_taken_as_resolved": "0.8 J/m²"}}, "failed": {"a work of adhesion's change between two substrates": "an error in a change of 0.68 J/m², against a bar of 0.45 and 0.60 for predicting no change"}}, "warnings": ["To fit the cell, the film is strained by over 7% in one direction, far more than a thick film would hold. The work to part is that strained film's, while the metal's surface energy, which sets the contact angle and caps the work of adhesion, is the unstrained one.", "There is no Hubbard U, and no spin unless the metal is a magnet, so electrons that pass to the oxide's cations are poorly described.", "There is no spin–orbit coupling, which weakens the bonds of metallic bismuth, and lowers the conduction edge of a compound of lead or bismuth."], "caution": "Some of these results are doubtful; see the notes after them.", "work_of_adhesion_J_per_m2": 0.26, "work_to_part_J_per_m2": 0.26, "work_to_part_before_sides_relax_J_per_m2": 0.27, "work_to_part_by_PET_MAD_J_per_m2": 0.09, "given_back_as_sides_relax_J_per_m2": {"film": 0.01, "ceramic": 0.01}, "contact_angle_degrees": 100, "metal_surface_energy_J_per_m2": 0.31, "ceramic_surface_energy_mean_of_both_faces_J_per_m2": 1.48, "first_layer_above_highest_ceramic_atom_angstrom": 2.23, "first_layer_to_nearest_ceramic_atom": {"Bi–O": {"least_angstrom": 3.0, "mean_angstrom": 3.51, "film_atoms": 7, "film_atoms_near_the_least": 3, "near_means_within_angstrom": 0.35}, "Bi–Li": {"least_angstrom": 3.12, "mean_angstrom": 3.47, "film_atoms": 7, "film_atoms_near_the_least": 5, "near_means_within_angstrom": 0.35}, "Bi–Ta": {"least_angstrom": 4.06, "mean_angstrom": 4.45, "film_atoms": 7, "film_atoms_near_the_least": 3, "near_means_within_angstrom": 0.35}}, "in_the_top_angstrom_of_a_cell_of_the_bare_face": "1 Li and 2 O, for the reconstruction under the film", "area_angstrom2": 121.9, "film_principal_strains": [0.0772, -0.0862], "angle_as_laid_between_film_shortest_in_plane_bond_and_face_shortest_repeat_degrees": 13.1, "k_mesh": [4, 2, 1], "electron_barrier_with_HSE06_edges_eV": 1.74, "ceramic_HSE06_gap_on_its_mesh_eV": 5.5, "barrier_range_over_the_middle_atoms_eV": 0.55, "barrier_definition": "The bulk's HSE06 conduction edge, lined up on the electrostatic potential at the slab's middle atoms, less the slab's r²SCAN+rVV10 Fermi level. The range is the span of those atoms' line-ups. That span is between single sites of a thin, relaxed slab, and isn't the mean's error. In 173 test designs the innermost atoms alone moved the mean by at most about 0.25 eV.", "crystals": ["LiTaO₃ is indexed in R3c, with a = 5.116 Å, c = 13.763 Å, as DFT relaxed it. It started from the Crystallography Open Database's entry 2101846, which PET-MAD relaxed first.", "Bi is indexed in R-3m, with a = 4.521 Å, c = 12.034 Å, as DFT relaxed it. It started from the Crystallography Open Database's entry 9009658, which PET-MAD relaxed first."], "structure_relaxed_by_PET_MAD": {"cell_angstrom": [[-7.479, 0.0, 0.0], [-1.444, -16.305, 0.0], [0.0, 0.0, 34.757]], "elements": ["O", "O", "O", "O", "O", "O", "O", "O", "O", "Li", "Li", "Li", "Li", "Li", "Li", "Ta", "Ta", "Ta", "Ta", "Ta", "Ta", "O", "O", "O", "O", "O", "O", "O", "O", "O", "O", "O", "O", "O", "O", "O", "O", "O", "O", "Li", "Li", "Li", "Li", "Li", "Li", "Ta", "Ta", "Ta", "Ta", "Ta", "Ta", "O", "O", "O", "O", "O", "O", "O", "O", "O", "O", "O", "O", "O", "O", "O", "O", "O", "O", "Li", "Li", "Li", "Li", "Li", "Li", "Ta", "Ta", "Ta", "Ta", "Ta", "Ta", "O", "O", "O", "O", "O", "O", "O", "O", "O", "O", "O", "O", "O", "O", "O", "O", "O", "O", "Li", "Li", "Li", "Li", "Li", "Li", "Ta", "Ta", "Ta", "Ta", "Ta", "Ta", "O", "O", "O", "O", "O", "O", "O", "O", "O", "Bi", "Bi", "Bi", "Bi", "Bi", "Bi", "Bi", "Bi", "Bi", "Bi", "Bi", "Bi", "Bi", "Bi", "Bi", "Bi", "Bi", "Bi", "Bi", "Bi", "Bi", "Bi", "Bi", "Bi", "Bi", "Bi", "Bi", "Bi", "Bi", "Bi", "Bi", "Bi", "Bi", "Bi", "Bi", "Bi", "Bi", "Bi", "Bi", "Bi", "Bi", "Bi"], "positions_angstrom": [[-6.428, -10.724, 5.868], [-5.947, -5.289, 5.868], [-6.91, -16.158, 5.868], [-1.054, -5.984, 6.548], [-0.573, -0.55, 6.548], [-1.536, -11.419, 6.548], [-8.168, -8.505, 6.185], [-7.687, -3.07, 6.185], [-8.65, -13.94, 6.185], [-7.184, -6.953, 5.5], [-6.702, -1.518, 5.5], [-7.665, -12.388, 5.5], [-4.516, -5.701, 7.16], [-4.035, -0.266, 7.16], [-4.997, -11.136, 7.16], [-1.928, -7.529, 7.436], [-1.447, -2.094, 7.436], [-2.41, -12.964, 7.436], [-7.628, -10.15, 7.097], [-7.146, -4.715, 7.097], [-8.109, -15.585, 7.097], [-3.704, -7.388, 7.128], [-3.223, -1.953, 7.128], [-4.186, -12.823, 7.128], [-6.279, -6.158, 8.332], [-5.798, -0.723, 8.332], [-6.76, -11.593, 8.332], [-1.874, -9.339, 8.319], [-1.393, -3.904, 8.319], [-2.356, -14.774, 8.319], [-1.606, -6.696, 9.078], [-1.125, -1.261, 9.078], [-2.088, -12.131, 9.078], [-6.71, -9.068, 8.541], [-6.229, -3.633, 8.541], [-7.192, -14.503, 8.541], [-4.372, -10.392, 9.152], [-3.891, -4.957, 9.152], [-4.853, -15.827, 9.152], [-5.259, -7.844, 8.436], [-4.778, -2.41, 8.436], [-5.741, -13.279, 8.436], [-8.123, -8.188, 9.97], [-7.641, -2.754, 9.97], [-8.604, -13.624, 9.97], [-6.298, -10.577, 9.916], [-5.816, -5.142, 9.916], [-6.779, -16.012, 9.916], [-2.632, -10.341, 9.919], [-2.151, -4.906, 9.919], [-3.113, -15.776, 9.919], [-8.1, -10.352, 10.551], [-7.619, -4.917, 10.551], [-8.581, -15.787, 10.551], [-2.758, -8.691, 10.812], [-2.277, -3.256, 10.812], [-3.24, -14.126, 10.812], [-5.445, -6.758, 10.866], [-4.966, -1.322, 10.868], [-5.928, -12.194, 10.865], [-5.69, -9.474, 11.459], [-5.21, -4.038, 11.46], [-6.172, -14.909, 11.462], [-2.542, -5.96, 11.505], [-2.061, -0.524, 11.504], [-3.023, -11.395, 11.505], [-7.864, -7.617, 11.837], [-7.384, -2.181, 11.838], [-8.347, -13.054, 11.838], [-7.827, -5.471, 12.386], [-7.347, -0.036, 12.389], [-8.306, -10.904, 12.388], [-5.032, -5.129, 13.945], [-5.998, -16.001, 13.946], [-5.518, -10.57, 13.947], [-2.39, -7.638, 12.412], [-1.91, -2.203, 12.412], [-2.873, -13.074, 12.411], [-6.022, -7.862, 12.387], [-5.544, -2.427, 12.389], [-6.504, -13.295, 12.386], [-4.127, -7.695, 13.189], [-3.647, -2.256, 13.19], [-4.61, -13.126, 13.188], [-6.445, -6.367, 13.79], [-5.969, -0.928, 13.789], [-6.934, -11.801, 13.785], [-1.855, -9.411, 13.27], [-1.373, -3.975, 13.268], [-2.337, -14.844, 13.272], [-1.64, -6.619, 14.025], [-1.163, -1.183, 14.023], [-2.125, -12.056, 14.027], [-6.493, -8.883, 14.026], [-6.008, -3.445, 14.028], [-6.971, -14.314, 14.032], [-3.946, -10.114, 15.237], [-3.457, -4.674, 15.238], [-4.431, -15.544, 15.237], [-4.769, -8.436, 15.143], [-4.284, -2.995, 15.148], [-5.258, -13.867, 15.151], [-7.436, -9.701, 16.817], [-6.932, -4.267, 16.815], [-7.927, -15.132, 16.831], [-7.865, -12.887, 15.204], [-7.371, -7.451, 15.212], [-6.889, -2.009, 15.216], [-2.169, -10.257, 14.912], [-1.684, -4.824, 14.911], [-2.656, -15.696, 14.913], [-8.419, -11.242, 16.152], [-7.933, -5.807, 16.158], [-7.471, -0.373, 16.163], [-1.282, -8.714, 15.787], [-0.791, -3.282, 15.784], [-1.768, -14.151, 15.786], [-6.174, -7.968, 16.479], [-5.684, -2.514, 16.479], [-6.669, -13.39, 16.487], [-4.612, -5.118, 19.287], [-1.2, -2.764, 19.333], [-5.218, -0.509, 19.271], [-3.942, -9.729, 19.263], [-8.005, -7.396, 19.32], [-3.301, -14.404, 19.255], [-7.301, -12.076, 19.281], [-5.463, -7.502, 20.92], [-2.086, -5.153, 20.937], [-6.118, -2.856, 20.91], [-4.77, -12.133, 20.908], [-1.404, -9.814, 20.907], [-2.703, -0.469, 20.918], [-8.212, -14.494, 20.843], [-6.706, -5.639, 23.633], [-3.295, -3.31, 23.633], [0.117, -0.98, 23.633], [-6.051, -10.298, 23.633], [-2.639, -7.968, 23.633], [-5.395, -14.956, 23.633], [-1.983, -12.627, 23.633], [-4.213, -5.639, 25.246], [-0.802, -3.31, 25.246], [-4.869, -0.98, 25.246], [-3.558, -10.298, 25.246], [-7.625, -7.968, 25.246], [-2.902, -14.956, 25.246], [-6.969, -12.627, 25.246], [-5.132, -7.968, 27.644], [-1.72, -5.639, 27.644], [-5.788, -3.31, 27.644], [-4.476, -12.627, 27.644], [-1.064, -10.298, 27.644], [-2.376, -0.98, 27.644], [-7.888, -14.956, 27.644], [-6.706, -5.639, 29.257], [-3.295, -3.31, 29.257], [0.117, -0.98, 29.257], [-6.051, -10.298, 29.257], [-2.639, -7.968, 29.257], [-5.395, -14.956, 29.257], [-1.983, -12.627, 29.257]]}, "structure_relaxed_by_DFT": {"cell_angstrom": [[-7.479, 0.0, 0.0], [-1.444, -16.305, 0.0], [0.0, 0.0, 34.757]], "elements": ["O", "O", "O", "O", "O", "O", "O", "O", "O", "Li", "Li", "Li", "Li", "Li", "Li", "Ta", "Ta", "Ta", "Ta", "Ta", "Ta", "O", "O", "O", "O", "O", "O", "O", "O", "O", "O", "O", "O", "O", "O", "O", "O", "O", "O", "Li", "Li", "Li", "Li", "Li", "Li", "Ta", "Ta", "Ta", "Ta", "Ta", "Ta", "O", "O", "O", "O", "O", "O", "O", "O", "O", "O", "O", "O", "O", "O", "O", "O", "O", "O", "Li", "Li", "Li", "Li", "Li", "Li", "Ta", "Ta", "Ta", "Ta", "Ta", "Ta", "O", "O", "O", "O", "O", "O", "O", "O", "O", "O", "O", "O", "O", "O", "O", "O", "O", "O", "Li", "Li", "Li", "Li", "Li", "Li", "Ta", "Ta", "Ta", "Ta", "Ta", "Ta", "O", "O", "O", "O", "O", "O", "O", "O", "O", "Bi", "Bi", "Bi", "Bi", "Bi", "Bi", "Bi", "Bi", "Bi", "Bi", "Bi", "Bi", "Bi", "Bi", "Bi", "Bi", "Bi", "Bi", "Bi", "Bi", "Bi", "Bi", "Bi", "Bi", "Bi", "Bi", "Bi", "Bi", "Bi", "Bi", "Bi", "Bi", "Bi", "Bi", "Bi", "Bi", "Bi", "Bi", "Bi", "Bi", "Bi", "Bi"], "positions_angstrom": [[-6.428, -10.724, 5.868], [-5.947, -5.289, 5.868], [-6.91, -16.158, 5.868], [-1.054, -5.984, 6.548], [-0.573, -0.55, 6.548], [-1.536, -11.419, 6.548], [-8.168, -8.505, 6.185], [-7.687, -3.07, 6.185], [-8.65, -13.94, 6.185], [-7.184, -6.953, 5.5], [-6.702, -1.518, 5.5], [-7.665, -12.388, 5.5], [-4.516, -5.701, 7.16], [-4.035, -0.266, 7.16], [-4.997, -11.136, 7.16], [-1.928, -7.529, 7.436], [-1.447, -2.094, 7.436], [-2.41, -12.964, 7.436], [-7.628, -10.15, 7.097], [-7.146, -4.715, 7.097], [-8.109, -15.585, 7.097], [-3.704, -7.388, 7.128], [-3.223, -1.953, 7.128], [-4.186, -12.823, 7.128], [-6.279, -6.158, 8.332], [-5.798, -0.723, 8.332], [-6.76, -11.593, 8.332], [-1.874, -9.339, 8.319], [-1.393, -3.904, 8.319], [-2.356, -14.774, 8.319], [-1.606, -6.696, 9.078], [-1.125, -1.261, 9.078], [-2.088, -12.131, 9.078], [-6.71, -9.068, 8.541], [-6.229, -3.633, 8.541], [-7.192, -14.503, 8.541], [-4.372, -10.392, 9.152], [-3.891, -4.957, 9.152], [-4.853, -15.827, 9.152], [-5.259, -7.844, 8.436], [-4.778, -2.41, 8.436], [-5.741, -13.279, 8.436], [-8.123, -8.188, 9.97], [-7.641, -2.754, 9.97], [-8.604, -13.624, 9.97], [-6.298, -10.577, 9.916], [-5.816, -5.142, 9.916], [-6.779, -16.012, 9.916], [-2.632, -10.341, 9.919], [-2.151, -4.906, 9.919], [-3.113, -15.776, 9.919], [-8.1, -10.352, 10.551], [-7.619, -4.917, 10.551], [-8.581, -15.787, 10.551], [-2.758, -8.691, 10.812], [-2.277, -3.256, 10.812], [-3.24, -14.126, 10.812], [-5.448, -6.792, 10.822], [-4.97, -1.355, 10.827], [-5.934, -12.228, 10.825], [-5.692, -9.505, 11.473], [-5.214, -4.069, 11.476], [-6.179, -14.94, 11.481], [-2.531, -5.956, 11.504], [-2.048, -0.521, 11.504], [-3.01, -11.391, 11.505], [-7.866, -7.627, 11.823], [-7.386, -2.193, 11.827], [-8.35, -13.067, 11.829], [-7.836, -5.468, 12.391], [-7.357, -0.028, 12.396], [-8.32, -10.901, 12.393], [-5.041, -5.127, 13.956], [-6.01, -15.998, 13.958], [-5.53, -10.567, 13.952], [-2.379, -7.638, 12.409], [-1.898, -2.204, 12.41], [-2.864, -13.075, 12.409], [-6.015, -7.857, 12.367], [-5.537, -2.424, 12.373], [-6.498, -13.291, 12.37], [-4.13, -7.695, 13.169], [-3.65, -2.256, 13.169], [-4.616, -13.123, 13.167], [-6.452, -6.381, 13.746], [-5.978, -0.938, 13.75], [-6.946, -11.814, 13.748], [-1.863, -9.413, 13.269], [-1.381, -3.979, 13.266], [-2.353, -14.846, 13.276], [-1.635, -6.622, 14.01], [-1.16, -1.185, 14.012], [-2.121, -12.059, 14.012], [-6.51, -8.887, 14.006], [-6.017, -3.444, 14.019], [-6.985, -14.315, 14.025], [-3.95, -10.121, 15.238], [-3.451, -4.676, 15.254], [-4.441, -15.562, 15.251], [-4.744, -8.425, 15.187], [-4.257, -2.984, 15.184], [-5.256, -13.877, 15.228], [-7.455, -9.698, 16.859], [-6.912, -4.272, 16.834], [-7.981, -15.11, 16.903], [-7.876, -12.913, 15.191], [-7.373, -7.478, 15.195], [-6.885, -2.022, 15.209], [-2.174, -10.259, 14.912], [-1.678, -4.824, 14.912], [-2.667, -15.699, 14.917], [-8.398, -11.242, 16.118], [-7.89, -5.802, 16.111], [-7.446, -0.364, 16.131], [-1.299, -8.711, 15.793], [-0.792, -3.276, 15.782], [-1.798, -14.14, 15.793], [-6.176, -7.99, 16.464], [-5.676, -2.518, 16.471], [-6.695, -13.412, 16.493], [-4.576, -5.164, 19.123], [-1.207, -2.766, 19.185], [-5.168, -0.56, 19.083], [-3.916, -9.781, 19.131], [-7.974, -7.412, 19.205], [-3.314, -14.432, 19.086], [-7.251, -12.091, 19.127], [-5.419, -7.536, 20.79], [-2.073, -5.158, 20.806], [-6.104, -2.89, 20.745], [-4.736, -12.171, 20.791], [-1.38, -9.84, 20.777], [-2.69, -0.476, 20.794], [-8.195, -14.532, 20.648], [-6.72, -5.618, 23.356], [-3.308, -3.288, 23.356], [0.104, -0.959, 23.356], [-6.064, -10.276, 23.356], [-2.652, -7.947, 23.356], [-5.408, -14.934, 23.356], [-1.996, -12.605, 23.356], [-4.226, -5.618, 24.969], [-0.815, -3.288, 24.969], [-4.882, -0.959, 24.969], [-3.57, -10.276, 24.969], [-7.638, -7.947, 24.969], [-2.915, -14.934, 24.969], [-6.982, -12.605, 24.969], [-5.145, -7.947, 27.367], [-1.733, -5.618, 27.367], [-5.801, -3.288, 27.367], [-4.489, -12.605, 27.367], [-1.078, -10.276, 27.367], [-2.389, -0.959, 27.367], [-7.901, -14.934, 27.367], [-6.72, -5.618, 28.98], [-3.308, -3.288, 28.98], [0.104, -0.959, 28.98], [-6.064, -10.276, 28.98], [-2.652, -7.947, 28.98], [-5.408, -14.934, 28.98], [-1.996, -12.605, 28.98]]}, "notes_on_the_results": {"warnings": ["The face's reconstructions come from short searches, so the film or the bare face may prefer yet another."]}, "run_times": ["search of a film's placings with PET-MAD (162 atoms): 125 s on 16 vCPUs (AMD EPYC).", "r²SCAN+rVV10 relaxation of a slab, 5 runs (42 to 162 atoms): 84 to 714 s each on 16 vCPUs (AMD EPYC, Intel Xeon).", "r²SCAN+rVV10 single point of a bare slab, 2 runs (120 atoms): 156 to 377 s each on 16 vCPUs (Intel Xeon).", "r²SCAN+rVV10 single point of a bare film in the DFT code, 2 runs (42 atoms): 34 to 173 s each on 16 vCPUs (AMD EPYC, Intel Xeon).", "r²SCAN+rVV10 single point of a joined cell, 2 runs (162 atoms): 128 to 134 s each on 32 vCPUs (Intel Xeon).", "r²SCAN+rVV10 single point of a crystal (10 atoms): 14 s on 16 vCPUs (Intel Xeon).", "HSE06 single point of a crystal (10 atoms): 11 s on 16 vCPUs (AMD EPYC).", "search of a film's placings with PET-MAD (162 atoms): 109 s on 16 vCPUs (AMD EPYC).", "r²SCAN+rVV10 relaxation of a joined cell (162 atoms): 695 s on 32 vCPUs (Intel Xeon).", "r²SCAN+rVV10 relaxation of a bare slab, 2 runs (120 atoms): 207 to 547 s each on 16 vCPUs (AMD EPYC, Intel Xeon).", "r²SCAN+rVV10 relaxation of a bare film in the DFT code, 2 runs (42 atoms): 108 to 292 s each on 16 vCPUs (AMD EPYC, Intel Xeon)."]}